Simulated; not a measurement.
{"step": "CH2C(O)CHCHCHCHCH* → CH2C(O)CHCHCH* + C2H2*", "face": "Mo(110)", "about": "Part of a network of reactions for the thermal atomic layer deposition of Mo on itself. The slab was cut from the crystal at rev-vdW-DF2's lattice (a = 3.149 Å), and is 6.7 Å thick, with its lowest 50% of atoms held. In rev-vdW-DF2's tests of this slab with Cl, CO and an adatom, a finer k-mesh than the energies' moved an energy of adsorption by up to 0.03 eV (1.5%), a wider cell (where the site was the same) by 0.02 eV (0.8%), and more held layers by 0.02 eV (0.9%), where the percentages are of those energies' mean size. ", "method": "Plane-wave PAW DFT in our DFT code. rev-vdW-DF2 made the structures and vibrations, from starts that learned potentials proposed, and r²SCAN+rVV10, optB88-vdW and RPBE are single points on those structures. optB88-vdW is close kin to rev-vdW-DF2, so their agreement shows little, and RPBE has no dispersion, so it binds large fragments too weakly. A star marks what is adsorbed. Each fragment is alone in its cell on a clean face, where a film that grows is crowded and rough. Energies are electronic, with no zero-point energy unless they say so. The slab is Mo64, with its lowest 32 atoms held, in a cell of 1.12 nm² by 22.5 Å, with a dipole correction. Its k-mesh is 2×2 shifted for structures and 3×3 for energies, which are extrapolated from a Gaussian smearing of 0.2 eV. Each energy had a search for lower electronic states. rev-vdW-DF2's also tested for a magnet, and the other methods have spin only where it found one. Wavenumbers are with the slab held still, so by the reduced mass the stretch of a bond to one of its atoms is too low, by up to about half where that atom is much the lighter. Reactants and products are each at their lowest found, and apart, from runs that aren't among those timed here. Atoms count as bonded within 1.22 times the sum of their covalent radii plus 0.1 Å, and hollows of different stacking aren't told apart.", "search": "The learned potential PET-MAD began 18 scans and 40 guesses with the bonds half made, and refined the lowest, which it also tried at 24 other places. Another learned potential climbed from 32 copies of the lowest tops. DFT tried 1 of the lowest paths, and a lower one may exist. Moves between sites and conformers are taken to be faster than the step. One calculator jumped between all these structures, which is the likely cause of any warning on its trajectory's energy.", "known_errors": ["Against 15 barriers of small molecules on Ru, Rh, Ir and NiAl, derived from measurements (three are those of functionals that match molecular beams, one of them RPBE), the mean absolute error was 0.41 eV (46% of the mean size) in rev-vdW-DF2, 0.50 (55%) in r²SCAN+rVV10, 0.35 (39%) in optB88-vdW and 0.16 (18%) in RPBE. On average rev-vdW-DF2 put the 7 from the gas 0.56 eV (77%) too low, the 5 splittings on the surface 0.29 eV (31%) too low and the 3 recombinations 0.28 eV (22%) too high. In rev-vdW-DF2, 29 differences between them of over 0.2 eV (0.87 on average) were 58% off, and 86% had the right sign. So rev-vdW-DF2 missed our pass mark (0.2 eV and 25%, with differences under 50% off and 85% right in sign). RPBE met it. Trends between faces are barely tested. No measured case had a halogen, a precursor or a large ligand, or was on Mo or a silicide.", "A random 162 steps were searched again on PET-MAD alone, about three times as hard and from another seed. In rev-vdW-DF2 its top was over 0.1 eV lower (about 14% of a typical barrier) in 24, and that much higher in 11. Only 10 of the lower ones were converged saddles that lead to the products, and those were at most 0.5 eV lower.", "As a test of the program alone, VASP made r²SCAN+rVV10 single points on the same structures for 1099 steps of smaller fragments without spin. Its barriers differed from our DFT code's by a mean 0.004 eV (0.6% of their mean size), and by at most 0.03."], "outcome": "The top is a saddle that was converged on DFT's forces, with a negative curvature along its mode. DFT relaxations from its two sides gave the structures before and after it. Those could stop at 0.05 eV/Å, so either may be a shelf and no true minimum.", "top_above_the_reactants_eV": {"rev-vdW-DF2": 0.78, "r²SCAN+rVV10": 0.78, "optB88-vdW": 0.87, "RPBE": 0.88, "range": "0.10 eV, 12% of their mean size (0.09 eV without RPBE)"}, "reaction_energy_eV": {"rev-vdW-DF2": -0.92, "r²SCAN+rVV10": -1.04, "optB88-vdW": -0.88, "RPBE": -0.94, "range": "0.16 eV, 17% of their mean size (0.16 eV without RPBE)", "signs": "agree"}, "rates": {"about": "By transition-state theory, at kT/h over the highest in free energy of the top and the two sides, with no tunnelling, diffusion or count of equivalent paths. Where two fragments meet, a constant is per site, and is to be multiplied by both coverages. The adsorbate's atoms vibrate harmonically on a rigid slab, with imaginary modes and those under 50 cm⁻¹ raised to that, which understates the entropy of what is loosely bound.", "°C": [200, 300, 400], "forward": {"rev-vdW-DF2_zero_point_change_to_the_top_eV": -0.08, "rev-vdW-DF2_prefactor_over_the_top_at_300_°C_per_s": "6.4e+12", "log10_rate_constant_per_s": {"rev-vdW-DF2": [5.3, 6.7, 7.6], "r²SCAN+rVV10": [5.3, 6.7, 7.6], "optB88-vdW": [4.4, 5.9, 7.0], "RPBE": [4.3, 5.8, 6.9], "range": [1.0, 0.9, 0.7], "range_without_RPBE": [0.9, 0.8, 0.6]}}, "backward": {"rev-vdW-DF2_zero_point_change_to_the_top_eV": -0.02, "rev-vdW-DF2_prefactor_over_the_top_at_300_°C_per_s": "7.4e+12", "log10_rate_constant_per_s": {"rev-vdW-DF2": [-5.1, -2.0, 0.3], "r²SCAN+rVV10": [-6.4, -3.0, -0.6], "optB88-vdW": [-5.6, -2.4, -0.1], "RPBE": [-6.3, -3.0, -0.6], "range": [1.3, 1.0, 0.9], "range_without_RPBE": [1.3, 1.0, 0.9]}}}, "in_rev-vdW-DF2": {"apart": {"CH2C(O)CHCHCHCHCH*": "C to 3 Mo; H to 1 Mo; C to 1 Mo (×3); C to 2 Mo (×3); O to 2 Mo", "C2H2*": "C to 3 Mo (×2)", "CH2C(O)CHCHCH*": "C to 3 Mo; H to 1 Mo; C to 1 Mo (×2); C to 2 Mo (×2); O to 2 Mo"}, "along_the_path": {"before": {"eV_against_the_top_on_the_structures_mesh": -0.35, "parting_C3–C5_Å": 1.49, "bonded": "C to 3 Mo; C to 2 Mo (×5); C to 1 Mo; O to 2 Mo"}, "top": {"eV_against_the_top_on_the_structures_mesh": 0.0, "parting_C3–C5_Å": 1.87, "bonded": "C to 3 Mo (×3); C to 2 Mo (×3); C to 1 Mo; O to 2 Mo"}, "after": {"eV_against_the_top_on_the_structures_mesh": -0.34, "parting_C3–C5_Å": 2.5, "bonded": "C to 3 Mo (×3); C to 2 Mo (×3); C to 1 Mo; O to 2 Mo"}}, "at_the_top": {"bonds_to_the_slab_Å": {"C1–Mo(s)": [2.17, 2.24, 2.29], "C3–Mo(s)": [2.28, 2.32, 2.42], "C5–Mo(s)": [2.29, 2.37, 2.44], "C7–Mo(s)": [2.34, 2.42], "C9–Mo(s)": [2.25], "C11–Mo(s)": [2.48, 2.66], "C12–Mo(s)": [2.38, 2.45], "O15–Mo(s)": [2.18, 2.19]}, "own_bonds_Å": {"C1–C3": 1.46, "C3–C5": 1.87, "C5–C7": 1.51, "C7–C9": 1.46, "C9–C11": 1.41, "C11–C12": 1.46, "C11–O15": 1.36}, "bader_charge_e": -2.74, "bader_charges_e": {"C1": -0.68, "C3": -0.44, "C5": -0.47, "C7": -0.26, "C9": -0.17, "C11": 0.45, "C12": -0.34, "O15": -1.11}, "work_function_eV": {"clean": 4.84, "with_it": 4.08}, "d_band_centre_of_the_bonded_atoms_when_clean_eV": -0.21, "largest_move_of_a_slab_atom_Å": 0.22, "wavenumbers_cm-1": "293i 141 199 211 271 287 315 328 340 371 399 423 442 467 489 495 543 580 690 696 719 792 818 835 876 913 934 991 1017 1048 1070 1138 1178 1192 1266 1313 1352 1452 2822 2891 2906 2927 2940 3029 3070", "structure_Å": "C1 0.00 0.00 1.54; H2 -0.49 0.32 2.48; C3 1.18 -0.85 1.71; H4 1.27 -1.31 2.71; C5 2.89 -0.09 1.75; H6 2.73 0.53 2.65; C7 3.69 -1.35 1.99; H8 3.16 -2.13 2.57; C9 5.11 -1.39 2.30; H10 5.47 -2.26 2.85; C11 6.02 -0.33 2.10; C12 7.47 -0.44 2.08; H13 7.86 -1.46 2.33; H14 8.02 0.32 2.66; O15 5.60 0.93 1.81; Mo(s) -0.24 -1.69 0.08; Mo(s) -1.23 0.92 0.01; Mo(s) 1.52 0.91 0.09; Mo(s) 2.44 -1.78 0.06; Mo(s) 4.17 0.97 0.17; Mo(s) 5.12 -1.84 0.10; Mo(s) 6.98 0.81 0.12; Mo(s) 7.95 -1.72 0.05"}}, "run_times": ["a search for a fragment's poses with the learned potential PET-MAD (79 atoms): 607 s on 16 vCPUs (AMD EPYC).", "a search for a step's saddles with the learned potential PET-MAD (79 atoms): 683 s on 16 vCPUs (AMD EPYC).", "rev-vdW-DF2 search for a saddle and its ends in our DFT code, with the learned potential PET-MAD choosing the steps (79 atoms): 395 s on 16 vCPUs (AMD EPYC).", "rev-vdW-DF2 relaxation of a slab in our DFT code (64 atoms): 29 s on 16 vCPUs (AMD EPYC).", "rev-vdW-DF2 single point on a slab in our DFT code, with a search for lower electronic states, 3 runs (64 to 79 atoms): 19 to 292 s each on 16 vCPUs (AMD EPYC).", "r²SCAN+rVV10 single point on a slab in our DFT code, with a search for lower electronic states, 2 runs (64 to 79 atoms): 123 to 239 s each on 16 vCPUs (AMD EPYC, Intel Xeon).", "optB88-vdW single point on a slab in our DFT code, with a search for lower electronic states, 2 runs (64 to 79 atoms): 37 to 48 s each on 16 vCPUs (AMD EPYC).", "RPBE single point on a slab in our DFT code, with a search for lower electronic states, 2 runs (64 to 79 atoms): 32 to 55 s each on 16 vCPUs (AMD EPYC, Intel Xeon).", "searches for saddles and their ends with a learned potential, and not DFT (79 atoms): 13 s on one shared H100.", "rev-vdW-DF2 force constants of an adsorbate by finite differences in our DFT code, 3 runs (79 atoms): 430 to 638 s each on 16 vCPUs (AMD EPYC, Intel Xeon)."]}